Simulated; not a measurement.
{"formula": "La2WO6", "space_group": "P2_12_12_1", "property": "point defect", "of": {"defect": "Nb on W's site", "site": ["W", "4a", 0.051, 0.7287, 0.819]}, "method": {"name": "HSE06 supercell at one k-point, with the atoms held where r²SCAN left them after a search in PBEsol, and corrected for its size", "program": "VASP 6.6.1, with our DFT code for the band gap and the permittivities, and pydefect 0.10.1 for the correction"}, "notes": ["Where Nb has a partly filled d or f shell, its levels are less sure, since its structures and spins come from semilocal functionals, and a hybrid too can misplace such a shell.", "This Nb has no valence electron left to give once the defect's charge is −1, so at +3 the further holes are on the host's atoms. Only the nearest neighbours are listed, so longer bonds may be left out.", "The remaining notes are on the crystal's structure and ground state.", "In a wide-gap oxide of Ti, V, Nb, Ta, Mo or W, the gap in r²SCAN is typically 0 to 15% below the measured edge of absorption, by our tests."], "caution": "Some of these results are doubtful; see the notes after them.", "structure": {"cell": {"a": 7.517, "b": 10.39, "c": 12.809}, "sites": [["La", "4a", 0.02, 0.2229, 0.4131], ["La", "4a", 0.0676, 0.0844, 0.9154], ["La", "4a", 0.2367, 0.0476, 0.1739], ["La", "4a", 0.2387, 0.5544, 0.3657], ["W", "4a", 0.0353, 0.3778, 0.1308], ["W", "4a", 0.051, 0.7287, 0.819], ["O", "4a", 0.0011, 0.2928, 0.8162], ["O", "4a", 0.0227, 0.5576, 0.7701], ["O", "4a", 0.0256, 0.2033, 0.081], ["O", "4a", 0.0286, 0.9433, 0.0704], ["O", "4a", 0.0496, 0.5451, 0.2069], ["O", "4a", 0.0986, 0.9474, 0.4814], ["O", "4a", 0.1514, 0.2485, 0.6107], ["O", "4a", 0.1746, 0.6571, 0.9351], ["O", "4a", 0.1747, 0.3042, 0.2485], ["O", "4a", 0.1768, 0.8821, 0.8505], ["O", "4a", 0.1788, 0.8518, 0.2943], ["O", "4a", 0.2509, 0.5897, 0.5556]], "relaxed_in": "r²SCAN", "starting_structure": "a calculated one from the Materials Project"}, "values": {"host_band_gap_eV": 4.75, "stable_charges": null, "transition_levels": [{"charges": "+3/+2", "above_valence_band_eV": 0.52, "below_conduction_band_eV": 4.23}, {"charges": "+2/-1", "above_valence_band_eV": null, "below_conduction_band_eV": null}]}, "ground_state": {"method": "r²SCAN", "program": "our DFT code", "energy_above_hull_meV_per_atom": 7, "magnetic_order": "none"}, "notes_on_the_results": {"notes": ["Charges from +3 to −1 were calculated, in a supercell of 144 atoms whose images lie 12.8 Å apart. There, at one mean-value k-point, away from Γ, VASP relaxed 17 defect structures with PBEsol, and then, with r²SCAN, the best at each charge that the defect held. A relaxation stops, often at its first step in the second functional, once it is predicted to gain under 4 meV more in the first or 8 meV in the second, and that gain is counted. One that runs out of steps may have up to 50 meV left. The size correction (after Kumagai and Oba) uses a static permittivity of 28 to 48 by axis. Of two sites it is on the one that is lowest at a charge of −1, by 0.06 eV in PBEsol. Its other charges were started only there, and on another site its levels may differ.", "VASP then ran HSE06 on five of the defect's structures and on the perfect cell, with the atoms held. Those are the states that were stable in r²SCAN or might become so, with any other spin that lay lowest in PBEsol but that neither of the two could hold, and the hybrid hasn't tested any other charge. The valence-band top is the perfect cell's highest level, moved by r²SCAN's step from its k-point to the true top, and the gap of 4.7 eV is HSE06's by our DFT code. These values leave out spin–orbit coupling, which narrows the ground state's gap by 0.09 eV.", "The study in r²SCAN has these doubts. The closed shell at a charge of +1 came out unstable beside a stable open one, from whose structure it wasn't started. So a lower form or spin of it may have been missed, and its energy and levels aren't settled. The hybrid ran only on its structures, so a level beside a charge of +1 isn't settled here either.", "As the Fermi level rises through the gap, the defect's charge seems to go from +3 to +2, then −1. (+3/+2) lies 0.52 eV above the valence-band top and 4.23 eV below the conduction-band bottom. (+2/−1) isn't settled, and came out 1.11 eV above the valence-band top and 3.64 eV below the conduction-band bottom. It takes more than one electron at once (negative U), and there the charge +1 lies 0.68 eV higher and 0 lies 0.12 eV higher.", "Counting from the valence-band top, the study from r²SCAN's energies, in the same gap, has (+3/+2) at 0.36 eV; (+2/0) at 1.02 eV; (0/−1) at 1.02 eV. Not all of that study's levels are settled.", "At a charge of −1, it has 5 O at 1.86 to 2.00 Å, where W had 5 O at 1.78 to 1.91 Å. At a charge of +2, with one unpaired electron and 84% of the atoms' spin on two O, it has 5 O at 1.92 to 1.99 Å, where W had 5 O at 1.78 to 1.91 Å (of which 1 O is now 2.53 Å away), and lies 0.4 Å off the site, and one O atom has moved 1.3 Å off its site, and two O have formed a bond of 1.36 Å. At a charge of +3, it has 4 O at 1.85 to 1.96 Å, where W had 5 O at 1.78 to 1.91 Å (of which 2 O are now 2.27 to 2.38 Å away), and lies 0.4 Å off the site, and one O atom has moved 1.7 Å off its site, and two O have formed a bond of 1.44 Å.", "At a charge of +2, HSE06 leaves a force of 2.0 eV/Å, net of any in the perfect cell, on an atom, so that state might gain up to some tenths of an eV by relaxing.", "In the study in r²SCAN, the last hole at a charge of +3 is bound hardly more deeply, if at all, than one that traps itself in the perfect crystal, which gains 1.03 eV with its self-interaction avoided. So it may belong or pass to the host, and that charge may not be stable. In such a compound of W, HSE06's gap may be too wide as well as too narrow, and the levels' depths err with it.", "The remaining notes are on the crystal's structure and ground state.", "The crystal lies 7 meV per atom above another structure of this formula, one from the Materials Project in space group P2_12_12_1 too but with its atoms arranged differently."], "on_the_method": {"known_error": "Only two deep acceptors' levels were checked, which were 0.06 and 0.13 eV deeper than measured."}}, "run_times": {"this_property": ["Our DFT code, r²SCAN single point (72 atoms, 12 k-points): 78 s on 4 vCPUs (Intel Xeon Platinum 8259CL).", "Our DFT code, HSE06 single point with band energies (72 atoms, 4 k-points, bands at 5 k-points): 13 min on 32 vCPUs (AMD EPYC).", "Our DFT code, r²SCAN single point with band energies (72 atoms, 24 k-points, bands at 4 k-points): 2.6 min on 4 vCPUs (Intel Xeon 6975P-C).", "Our DFT code, r²SCAN DFPT Γ-point phonons, permittivity and Born charges with their ground state (72 atoms, 12 k-points, further k-points of its own for the field's response): 10 min on 16 vCPUs (AMD EPYC).", "pydefect, finite-size charge corrections, 22 runs: 2 to 4 s each on 4 vCPUs, summing to 52 s.", "Its runs, timed or not, include those on the perfect crystal, and the semilocal search for the defect's structures."]}}